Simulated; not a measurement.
{"formula": "Mo2CrPtN", "space_group": "P4/mmm", "property": "magnetic ground state among collinear orders", "method": {"name": "r²SCAN", "program": "dft", "known_error": "On metals of V to Ni other than oxides and halides in our tests, it told rightly whether a magnet has a net moment or is an antiferromagnet in 82 of 96, made strong magnets' net moments 14% too large on average, and gave moments to 13 of 22 that have no magnetic order. Its competing phases and elements may have used any of our builds. Put on one zero, their energies agreed within 0.13 meV per atom in nine of ten, but about one magnetic run in fifty ended in another state."}, "notes": ["The moments are spins alone, and a site's is that within a sphere whose radius is about 0.4 of its atom's shortest bond.", "The values with spin–orbit coupling rest on a further run, with no atom moved and the spins started along c. All the others leave it out.", "Plain r²SCAN's moments in the antiferromagnetic metals that we tested were about right where the measured ones are large, but 1 to 2 μB too high where those are about 2 μB or less. Plain r²SCAN also gives moments, small or large, to many metals that have no magnetic order."], "caution": "Some of these results are doubtful; see the notes after them.", "values": {"magnetic_order": "antiferromagnetic", "kind_of_order_is_decided_in_this_method": false, "net_moment_μB_per_formula_unit": 0.0, "site_moments_μB": {"Cr": [2.22, -2.22]}, "with_spin_orbit": {"sizes_of_spin_moments_μB": {"Cr": 2.2}}, "without_it_on_the_same_k_points": {"sizes_of_spin_moments_μB": {"Cr": 2.21}}, "list_of_orders": [{"order": "parallel spins", "energy_meV_per_magnetic_atom": 0}, {"order": "the ground state's order (spins opposed in all of the Cr–Cr pairs at 3.96 Å and all at 4.07 Å)", "energy_meV_per_magnetic_atom": 8.0}, {"order": "spins opposed in all of the Cr–Cr pairs at 3.96 Å and 3/4 at 4.07 Å", "energy_meV_per_magnetic_atom": 59}, {"order": "spins opposed in all of the Cr–Cr pairs at 3.96 Å and half at 4.07 Å", "energy_meV_per_magnetic_atom": 160}]}, "structure": {"cell": {"a": 4.049, "c": 4.015}, "sites": [["Mo", "2e", 0, 0.5, 0.5], ["Cr", "1a", 0, 0, 0], ["Pt", "1c", 0.5, 0.5, 0], ["N", "1b", 0, 0, 0.5]], "relaxed_in": "r²SCAN", "starting_structure": "a calculated one, made by putting other elements into a structure from the Materials Project or the Crystallography Open Database and relaxing it with the learned potential PET-OMat"}, "ground_state": {"method": "r²SCAN", "program": "dft", "energy_above_hull_meV_per_atom": 168}, "notes_on_the_results": {"notes": ["By their coarse meshes of k-points, the list's energies can be several meV off.", "The magnetic order is undecided, since the lowest states are too close to rank with confidence. One of them has a net moment of 0.9 μB per formula unit, and the values are for another. Spins are opposed in all of the Cr–Cr pairs at 4.02 Å and in all at 4.05 Å. The spins form alternating (111) layers, 2.3 Å apart. The pairs that N bridges at over 140° are Cr–N–Cr at 4.02 Å (180°), all opposed.", "This is the lowest state found from 13 collinear starts. The list's distances and energies, per Cr, are from rougher runs with fewer k-points, on the structure relaxed from parallel spins. With the two compared states relaxed and with the full k-points, this state lies 2.9 meV per Cr below parallel spins. The list leaves out further states, from +178 up.", "This order ends lower than in the list, after a relaxation that strains the crystal by up to 1.3%."]}}